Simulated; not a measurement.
{"material": "MgPd on 6H-SiC(0001)", "family": "contacts to silicon carbide", "design": {"semiconductor": "6H-SiC", "face": "(0001)", "contact": "MgPd"}, "name": "MgPd on 6H-SiC(0001)", "semiconductor": "6H-SiC", "semiconductor_face": "(0001)", "contact": "MgPd", "contact_structure": "relaxed from COD 1538006", "contact_space_group": "Pm-3m", "spin": "none, so any magnetic order is left out", "terminating_element": null, "segregated_element": null, "method": "Periodic cells of alternating semiconductor and contact, each with two interfaces and its own orientation of the contact, which takes the strain. The learned potential PET-MAD chose each cell's endings and arrangement. Our DFT code then relaxed all but the semiconductor's middle in r²SCAN (PAW, 480 eV). A barrier joins r²SCAN's Fermi level to the bulk's HSE06 band edges through the electrostatic potential in that middle, with spin–orbit coupling in the valence edge. It is the named face's, and the interface energy is the mean of that face's and the opposite one's. The interface energy is against the bulk semiconductor and the strained contact, whose strain energy is the learned potential's, at the chemical potentials given, which are in the middle of any range that is left free, and against the pure element for any added atoms. That with no reservoir has each cell at the potentials that favour it least, of those that the two crystals allow. A relaxation has settled once its forces are under 0.12 eV/Å and the next step promises under 0.03 eV, or once they are under 0.35 eV/Å and two steps have gained under 0.03 eV.", "check_against_measurements": {"summary": "This method failed its comparison with measurements on such contacts. Against 8 published barriers of cleanly laid or reacted contacts on bare 6H-SiC, it was 0.39 eV off (root mean square), and 0.18 eV too high on average. Seven more, on oxygen-covered 3C-SiC, were 0.71 eV too low. Over all 15, the difference between two contacts was 0.51 eV off, which is worse than the 0.41 eV of predicting none, and had the right sign in only 12 of 23 pairs that differ by 0.2 eV or more. Most compounds, and interface energies, are unchecked. The calculated gaps are 0.11 to 0.14 eV under the measured ones in Hara's thesis (Kyoto University). So these values are this method's, and aren't known to be a real contact's.", "properties": {}}, "notes": ["on this polar face the barrier is rough, as the potential's slope in the semiconductor's middle is followed in a straight line to the face", "every interface is clean and at 0 K; the search lets the outer 3 to 4 Å of each crystal mix, which for a reactive metal can take up most or all of the contact, as that may be only 11 Å thick", "the search is short and can miss the lowest arrangement, and the barriers have no image lowering or band bending", "the k-mesh is shifted to leave out the zone's centre, so states at a band's very edge aren't sampled; a negative barrier means that the Fermi level lies in the band, and its size is rough", "VASP supplied the band edges' small steps from the k-mesh to the true extrema, and the spin–orbit shift", "the search could add or remove outer atoms, so the element that meets the contact needn't be the one that usually ends this face"], "electron_barrier_eV": 1.32, "hole_barrier_eV": 1.59, "hse06_band_gap_eV": 2.91, "interface_energy_J_per_m2": 1.71, "interface_energy_with_no_reservoir_J_per_m2": 2.36, "values_are": "means over the cells", "cells_without_a_result": 0, "barrier_standard_error_eV": 0.19, "barrier_standard_error_is": "from the 0.27 eV by which such a contact's cells usually scatter", "chemical_potentials_against_the_elements_eV": {"Si": -0.36, "C": -0.36, "Mg": -0.72, "Pd": -0.72}, "cells": [{"contact_face": "(110)", "contact_strains_percent": [6.7, -4.4], "area_angstrom2": 57.4, "formula": "C63Mg25Pd29Si71", "electron_barrier_eV": 1.39, "hole_barrier_eV": 1.52, "interface_energy_J_per_m2": 1.61, "rough_electron_barrier_at_the_opposite_face_eV": 1.0, "k_mesh": [6, 4, 1], "largest_force_eV_per_angstrom": 0.057, "relaxation_settled": true, "thickest_mixed_layer_angstrom": 0.2, "contact_atoms": 54, "contact_atoms_over_3.6_angstrom_from_the_semiconductors": 36, "structure_from_the_learned_potential": {"lattice_angstrom": [[0.0, 5.329, 0.0], [-10.768, -2.664, 0.0], [4.937, 2.406, 40.013]], "species": ["Pd", "Pd", "Mg", "Pd", "Pd", "Mg", "Mg", "Mg", "Mg", "Mg", "Pd", "Pd", "Pd", "Pd", "Pd", "Si", "Si", "Si", "Si", "Si", "Si", "Si", "C", "C", "C", "C", "C", "C", "C", "Si", "Si", "Si", "Si", "Si", "Si", "Si", "C", "C", "C", "C", "C", "C", "C", "Si", "Si", "Si", "Si", "Si", "Si", "Si", "C", "C", "C", "C", "C", "C", "C", "Si", "Si", "Si", "Si", "Si", "Si", "Si", "C", "C", "C", "C", "C", "C", "C", "Si", "Si", "Si", "Si", "Si", "Si", "Si", "C", "C", "C", "C", "C", "C", "C", "Si", "Si", "Si", "Si", "Si", "Si", "Si", "C", "C", "C", "C", "C", "C", "C", "Si", "Si", "Si", "Si", "Si", "Si", "Si", "C", "C", "C", "C", "C", "C", "C", "Si", "Si", "Si", "Si", "Si", "Si", "Si", "C", "C", "C", "C", "C", "C", "C", "Si", "Si", "Si", "Si", "Si", "Si", "Si", "C", "C", "C", "C", "C", "C", "C", "Si", "Si", "Si", "Si", "Si", "Si", "Si", "Pd", "Pd", "Mg", "Mg", "Pd", "Pd", "Mg", "Si", "Pd", "Pd", "Mg", "Pd", "Pd", "Mg", "Mg", "Mg", "Mg", "Mg", "Mg", "Mg", "Pd", "Pd", "Pd", "Pd", "Mg", "Mg", "Mg", "Mg", "Pd", "Pd", "Pd", "Pd", "Mg", "Mg", "Mg", "Mg", "Pd", "Pd", "Pd", "Pd"], "cartesian_positions_angstrom": [[-1.301, 4.46, -16.731], [-6.545, 0.308, -16.416], [-9.428, 0.986, -16.368], [-3.895, 2.766, -16.375], [-9.466, -1.729, -16.329], [-6.598, 2.93, -16.226], [-1.318, 1.787, -16.254], [-3.871, 0.096, -16.087], [-7.936, -0.628, -14.44], [-1.118, 4.236, -14.246], [-5.044, -1.089, -13.884], [-3.046, 2.123, -13.803], [-9.06, 2.049, -13.801], [-0.113, 1.555, -13.744], [-6.192, 1.577, -13.674], [-4.408, 0.741, -12.346], [-3.101, 3.932, -12.305], [-1.817, 0.714, -12.295], [-6.533, 3.512, -12.26], [-10.287, 0.65, -12.255], [-7.794, 0.735, -12.157], [-9.066, -1.547, -12.15], [-4.62, 0.891, -10.438], [-3.085, 3.564, -10.43], [-1.546, 0.888, -10.421], [-10.732, 0.874, -10.413], [-6.183, 3.551, -10.392], [-9.227, -1.784, -10.309], [-7.676, 0.883, -10.308], [-1.531, 4.434, -9.807], [-3.085, 1.786, -9.802], [-4.623, -0.882, -9.79], [-0.015, 1.768, -9.758], [-6.136, 1.776, -9.759], [-9.224, 1.768, -9.715], [-7.69, -0.895, -9.682], [-1.533, 4.437, -7.908], [-3.08, 1.783, -7.906], [-4.62, -0.886, -7.897], [-0.011, 1.774, -7.874], [-6.144, 1.777, -7.873], [-9.232, 1.772, -7.846], [-7.689, -0.892, -7.826], [-3.075, 0.002, -7.263], [-1.546, 2.667, -7.247], [-4.61, 2.669, -7.243], [-0.009, -0.002, -7.233], [-6.145, 0.002, -7.223], [-9.239, -0.006, -7.216], [-7.687, 2.656, -7.214], [-9.235, -0.004, -5.335], [-6.15, 0.001, -5.339], [-7.691, 2.659, -5.333], [-3.076, 0.002, -5.363], [-4.614, 2.667, -5.35], [-0.005, -0.001, -5.345], [-1.542, 2.666, -5.354], [-0.006, 1.775, -4.715], [-7.691, -0.889, -4.713], [-9.233, 1.775, -4.713], [-4.611, -0.887, -4.719], [-6.149, 1.776, -4.713], [-1.543, 4.441, -4.72], [-3.077, 1.776, -4.722], [0.0, 1.776, -2.831], [-7.692, -0.888, -2.831], [-9.23, 1.776, -2.831], [-4.615, -0.888, -2.831], [-6.153, 1.776, -2.831], [-1.538, 4.441, -2.831], [-3.077, 1.776, -2.831], [-1.538, 0.888, -2.204], [-9.23, -1.776, -2.204], [0.0, 3.553, -2.204], [-6.153, 3.553, -2.204], [-7.692, 0.888, -2.204], [-3.077, 3.553, -2.204], [-4.615, 0.888, -2.204], [-1.538, 0.888, -0.317], [-9.23, -1.776, -0.317], [0.0, 3.553, -0.317], [-6.153, 3.553, -0.317], [-7.692, 0.888, -0.317], [-3.077, 3.553, -0.317], [-4.615, 0.888, -0.317], [-9.23, 0.0, 0.314], [-6.153, 0.0, 0.314], [-7.692, 2.664, 0.314], [-3.077, 0.0, 0.314], [-4.615, 2.664, 0.314], [0.0, 0.0, 0.314], [-1.538, 2.664, 0.314], [-9.23, 0.0, 2.206], [-6.153, 0.0, 2.206], [-7.692, 2.664, 2.206], [-3.077, 0.0, 2.206], [-4.615, 2.664, 2.206], [0.0, 0.0, 2.206], [-1.538, 2.664, 2.206], [-1.538, 0.888, 2.831], [-9.23, -1.776, 2.831], [0.0, 3.553, 2.831], [-6.153, 3.553, 2.831], [-7.692, 0.888, 2.831], [-3.077, 3.553, 2.831], [-4.615, 0.888, 2.831], [-1.539, 0.888, 4.713], [-9.225, -1.776, 4.725], [0.005, 3.551, 4.722], [-6.155, 3.549, 4.725], [-7.691, 0.886, 4.728], [-3.08, 3.559, 4.716], [-4.621, 0.892, 4.721], [-0.001, 1.77, 5.342], [-7.685, -0.89, 5.361], [-9.226, 1.779, 5.354], [-4.623, -0.884, 5.345], [-6.159, 1.774, 5.363], [-1.534, 4.441, 5.337], [-3.078, 1.782, 5.33], [-3.077, 1.788, 7.207], [-1.534, 4.44, 7.222], [-0.007, 1.762, 7.228], [-4.624, -0.878, 7.234], [-9.225, 1.779, 7.25], [-7.679, -0.886, 7.266], [-6.161, 1.777, 7.27], [-3.074, 0.012, 7.814], [-9.242, -0.01, 7.842], [-4.61, 2.672, 7.852], [-1.538, 2.664, 7.848], [-10.771, 2.651, 7.878], [-7.696, 2.673, 7.911], [-6.143, 0.007, 7.92], [-3.073, 0.034, 9.68], [-9.268, -0.031, 9.708], [-4.59, 2.679, 9.73], [-1.54, 2.657, 9.74], [-0.013, 5.281, 9.804], [-7.703, 2.69, 9.849], [-6.122, 0.025, 9.883], [-1.623, 4.43, 10.384], [-3.067, 1.779, 10.379], [-4.511, -0.91, 10.416], [-9.227, 1.692, 10.429], [-0.027, 1.74, 10.439], [-7.737, -0.804, 10.453], [-6.109, 1.864, 10.499], [-3.122, 4.392, 12.575], [-8.533, 0.422, 12.62], [-5.856, -0.153, 12.726], [-8.374, 3.081, 12.795], [-5.614, 2.464, 12.795], [-0.407, 1.333, 12.794], [-0.348, 3.942, 12.795], [-3.012, 1.827, 12.797], [-4.29, 0.909, 14.81], [-1.795, 2.79, 14.858], [-7.088, 1.472, 14.902], [-7.088, -1.174, 14.942], [-9.793, 2.161, 14.957], [-9.778, -0.495, 14.934], [-1.725, 0.133, 14.922], [-4.379, 3.575, 14.935], [-0.397, 3.804, 17.092], [-8.432, 3.17, 17.098], [-3.042, 1.843, 17.102], [-5.724, -0.145, 17.083], [-0.374, 1.148, 17.092], [-8.438, 0.504, 17.104], [-3.045, 4.509, 17.115], [-5.727, 2.51, 17.071], [-9.808, -0.485, 19.274], [-7.089, 1.509, 19.252], [-1.698, 0.171, 19.319], [-4.389, 3.48, 19.29], [-9.807, 2.171, 19.233], [-7.087, -1.153, 19.258], [-1.719, 2.833, 19.318], [-4.366, 0.827, 19.252], [-8.512, 3.182, 21.369], [-5.684, -0.145, 21.376], [-0.305, 3.884, 21.498], [-3.081, 1.745, 21.539], [-8.443, 0.555, 21.432], [-5.769, 2.476, 21.427], [-0.367, 1.218, 21.487], [-3.022, 4.418, 21.508]]}, "structure_relaxed_in_r2scan": {"lattice_angstrom": [[0.0, 5.329, 0.0], [-10.768, -2.664, 0.0], [4.94, 2.408, 39.986]], "species": ["Pd", "Pd", "Mg", "Pd", "Pd", "Mg", "Mg", "Mg", "Mg", "Mg", "Pd", "Pd", "Pd", "Pd", "Pd", "Si", "Si", "Si", "Si", "Si", "Si", "Si", "C", "C", "C", "C", "C", "C", "C", "Si", "Si", "Si", "Si", "Si", "Si", "Si", "C", "C", "C", "C", "C", "C", "C", "Si", "Si", "Si", "Si", "Si", "Si", "Si", "C", "C", "C", "C", "C", "C", "C", "Si", "Si", "Si", "Si", "Si", "Si", "Si", "C", "C", "C", "C", "C", "C", "C", "Si", "Si", "Si", "Si", "Si", "Si", "Si", "C", "C", "C", "C", "C", "C", "C", "Si", "Si", "Si", "Si", "Si", "Si", "Si", "C", "C", "C", "C", "C", "C", "C", "Si", "Si", "Si", "Si", "Si", "Si", "Si", "C", "C", "C", "C", "C", "C", "C", "Si", "Si", "Si", "Si", "Si", "Si", "Si", "C", "C", "C", "C", "C", "C", "C", "Si", "Si", "Si", "Si", "Si", "Si", "Si", "C", "C", "C", "C", "C", "C", "C", "Si", "Si", "Si", "Si", "Si", "Si", "Si", "Pd", "Pd", "Mg", "Mg", "Pd", "Pd", "Mg", "Si", "Pd", "Pd", "Mg", "Pd", "Pd", "Mg", "Mg", "Mg", "Mg", "Mg", "Mg", "Mg", "Pd", "Pd", "Pd", "Pd", "Mg", "Mg", "Mg", "Mg", "Pd", "Pd", "Pd", "Pd", "Mg", "Mg", "Mg", "Mg", "Pd", "Pd", "Pd", "Pd"], "cartesian_positions_angstrom": [[-1.316, 4.461, -16.699], [-6.558, 0.318, -16.418], [-9.426, 0.99, -16.333], [-3.887, 2.768, -16.362], [-9.457, -1.727, -16.294], [-6.584, 2.931, -16.212], [-1.317, 1.791, -16.26], [-3.881, 0.095, -16.091], [-7.902, -0.63, -14.434], [-1.109, 4.228, -14.22], [-5.027, -1.105, -13.873], [-3.052, 2.139, -13.803], [-9.058, 2.089, -13.764], [-0.13, 1.531, -13.757], [-6.179, 1.514, -13.673], [-4.38, 0.732, -12.336], [-3.084, 3.945, -12.295], [-1.837, 0.722, -12.295], [-6.513, 3.449, -12.274], [-10.293, 0.634, -12.26], [-7.824, 0.769, -12.153], [-9.067, -1.495, -12.14], [-4.619, 0.885, -10.432], [-3.085, 3.567, -10.421], [-1.544, 0.894, -10.417], [-10.733, 0.878, -10.412], [-6.187, 3.544, -10.398], [-9.223, -1.779, -10.305], [-7.682, 0.88, -10.306], [-1.531, 4.439, -9.807], [-3.084, 1.785, -9.801], [-4.623, -0.886, -9.793], [-0.013, 1.772, -9.759], [-6.136, 1.771, -9.767], [-9.226, 1.771, -9.718], [-7.689, -0.898, -9.684], [-1.533, 4.438, -7.901], [-3.082, 1.781, -7.899], [-4.623, -0.888, -7.893], [-0.011, 1.776, -7.87], [-6.147, 1.777, -7.873], [-9.232, 1.774, -7.844], [-7.689, -0.89, -7.826], [-3.077, 0.001, -7.266], [-1.547, 2.667, -7.25], [-4.613, 2.668, -7.248], [-0.008, -0.0, -7.237], [-6.145, 0.004, -7.229], [-9.24, -0.004, -7.222], [-7.686, 2.657, -7.221], [-9.234, -0.003, -5.336], [-6.149, 0.002, -5.34], [-7.69, 2.66, -5.335], [-3.076, 0.001, -5.361], [-4.614, 2.667, -5.351], [-0.004, 0.0, -5.345], [-1.542, 2.667, -5.352], [-0.006, 1.776, -4.717], [-7.691, -0.889, -4.716], [-9.233, 1.775, -4.715], [-4.611, -0.888, -4.721], [-6.149, 1.777, -4.715], [-1.542, 4.441, -4.722], [-3.077, 1.777, -4.724], [0.0, 1.776, -2.831], [-7.692, -0.888, -2.831], [-9.23, 1.776, -2.831], [-4.615, -0.888, -2.831], [-6.153, 1.776, -2.831], [-1.538, 4.441, -2.831], [-3.077, 1.776, -2.831], [-1.538, 0.888, -2.204], [-9.23, -1.776, -2.204], [0.0, 3.553, -2.204], [-6.153, 3.553, -2.204], [-7.692, 0.888, -2.204], [-3.077, 3.553, -2.204], [-4.615, 0.888, -2.204], [-1.538, 0.888, -0.317], [-9.23, -1.776, -0.317], [0.0, 3.553, -0.317], [-6.153, 3.553, -0.317], [-7.692, 0.888, -0.317], [-3.077, 3.553, -0.317], [-4.615, 0.888, -0.317], [-9.23, 0.0, 0.314], [-6.153, 0.0, 0.314], [-7.692, 2.664, 0.314], [-3.077, 0.0, 0.314], [-4.615, 2.664, 0.314], [0.0, 0.0, 0.314], [-1.538, 2.664, 0.314], [-9.23, 0.0, 2.206], [-6.153, 0.0, 2.206], [-7.692, 2.664, 2.206], [-3.077, 0.0, 2.206], [-4.615, 2.664, 2.206], [0.0, 0.0, 2.206], [-1.538, 2.664, 2.206], [-1.538, 0.888, 2.831], [-9.23, -1.776, 2.831], [0.0, 3.553, 2.831], [-6.153, 3.553, 2.831], [-7.692, 0.888, 2.831], [-3.077, 3.553, 2.831], [-4.615, 0.888, 2.831], [-1.539, 0.889, 4.707], [-9.225, -1.774, 4.721], [0.004, 3.553, 4.718], [-6.153, 3.55, 4.722], [-7.691, 0.887, 4.724], [-3.078, 3.56, 4.713], [-4.62, 0.892, 4.718], [-0.002, 1.772, 5.342], [-7.684, -0.888, 5.361], [-9.226, 1.781, 5.354], [-4.62, -0.882, 5.348], [-6.158, 1.776, 5.364], [-1.535, 4.442, 5.341], [-3.076, 1.783, 5.333], [-3.073, 1.788, 7.205], [-1.535, 4.44, 7.222], [-0.006, 1.764, 7.222], [-4.62, -0.877, 7.235], [-9.224, 1.781, 7.243], [-7.679, -0.884, 7.261], [-6.159, 1.781, 7.268], [-3.073, 0.015, 7.831], [-9.243, -0.007, 7.84], [-4.604, 2.672, 7.858], [-1.535, 2.664, 7.859], [-10.77, 2.653, 7.878], [-7.697, 2.676, 7.913], [-6.139, 0.01, 7.922], [-3.072, 0.034, 9.7], [-9.265, -0.028, 9.697], [-4.583, 2.676, 9.727], [-1.535, 2.658, 9.751], [-0.004, 5.289, 9.798], [-7.695, 2.692, 9.848], [-6.12, 0.029, 9.877], [-1.606, 4.438, 10.392], [-3.064, 1.783, 10.381], [-4.519, -0.919, 10.425], [-9.221, 1.695, 10.419], [-0.014, 1.746, 10.444], [-7.733, -0.802, 10.436], [-6.103, 1.861, 10.496], [-3.115, 4.398, 12.615], [-8.547, 0.394, 12.635], [-5.855, -0.114, 12.686], [-8.377, 3.06, 12.759], [-5.596, 2.514, 12.789], [-0.425, 1.243, 12.799], [-0.36, 3.858, 12.78], [-3.021, 1.822, 12.786], [-4.284, 0.927, 14.802], [-1.816, 2.754, 14.85], [-7.083, 1.479, 14.872], [-7.105, -1.169, 14.927], [-9.785, 2.142, 14.945], [-9.796, -0.516, 14.914], [-1.731, 0.097, 14.909], [-4.386, 3.595, 14.927], [-0.406, 3.786, 17.08], [-8.434, 3.17, 17.09], [-3.044, 1.84, 17.102], [-5.725, -0.135, 17.066], [-0.378, 1.13, 17.076], [-8.44, 0.507, 17.082], [-3.052, 4.505, 17.111], [-5.73, 2.519, 17.053], [-9.806, -0.489, 19.26], [-7.09, 1.514, 19.247], [-1.705, 0.168, 19.309], [-4.385, 3.483, 19.281], [-9.811, 2.168, 19.211], [-7.079, -1.15, 19.231], [-1.71, 2.829, 19.313], [-4.384, 0.83, 19.245], [-8.513, 3.181, 21.357], [-5.684, -0.141, 21.387], [-0.292, 3.893, 21.49], [-3.094, 1.74, 21.532], [-8.438, 0.548, 21.404], [-5.76, 2.488, 21.419], [-0.384, 1.224, 21.469], [-3.02, 4.412, 21.49]]}}, {"contact_face": "(111)", "contact_strains_percent": [3.4, 3.4], "area_angstrom2": 73.8, "formula": "C72Mg27Pd30Si79", "electron_barrier_eV": 1.24, "hole_barrier_eV": 1.66, "interface_energy_J_per_m2": 1.81, "rough_electron_barrier_at_the_opposite_face_eV": 2.0, "k_mesh": [4, 4, 1], "largest_force_eV_per_angstrom": 0.06, "relaxation_settled": true, "thickest_mixed_layer_angstrom": 0.3, "contact_atoms": 57, "contact_atoms_over_3.6_angstrom_from_the_semiconductors": 36, "structure_from_the_learned_potential": {"lattice_angstrom": [[9.23, 0.0, 0.0], [-4.615, 7.993, 0.0], [-3.937, -1.042, 35.01]], "species": ["Pd", "Pd", "Pd", "Pd", "Mg", "Mg", "Mg", "Mg", "Pd", "Pd", "Pd", "Pd", "Pd", "Mg", "Mg", "Mg", "Si", "Si", "Si", "Si", "Si", "Si", "C", "C", "C", "C", "C", "C", "C", "C", "C", "Si", "Si", "Si", "Si", "Si", "Si", "Si", "Si", "Si", "C", "C", "C", "C", "C", "C", "C", "C", "C", "Si", "Si", "Si", "Si", "Si", "Si", "Si", "Si", "Si", "C", "C", "C", "C", "C", "C", "C", "C", "C", "Si", "Si", "Si", "Si", "Si", "Si", "Si", "Si", "Si", "C", "C", "C", "C", "C", "C", "C", "C", "C", "Si", "Si", "Si", "Si", "Si", "Si", "Si", "Si", "Si", "C", "C", "C", "C", "C", "C", "C", "C", "C", "Si", "Si", "Si", "Si", "Si", "Si", "Si", "Si", "Si", "C", "C", "C", "C", "C", "C", "C", "C", "C", "Si", "Si", "Si", "Si", "Si", "Si", "Si", "Si", "Si", "C", "C", "C", "C", "C", "C", "C", "C", "C", "Si", "Si", "Si", "Si", "Si", "Si", "Si", "Si", "Si", "C", "C", "C", "C", "C", "C", "C", "C", "C", "Si", "Si", "Si", "Si", "Si", "Si", "Si", "Si", "Si", "Pd", "Si", "Pd", "Pd", "Pd", "Pd", "Mg", "Mg", "Mg", "Mg", "Pd", "Pd", "Pd", "Pd", "Mg", "Mg", "Mg", "Mg", "Pd", "Pd", "Pd", "Pd", "Mg", "Mg", "Mg", "Mg", "Pd", "Pd", "Pd", "Pd", "Mg", "Mg", "Mg", "Mg", "Pd", "Pd", "Pd", "Pd", "Mg", "Mg", "Mg", "Mg"], "cartesian_positions_angstrom": [[1.996, 0.329, -13.694], [6.485, 0.33, -13.337], [4.29, 4.388, -13.307], [-0.361, 4.418, -13.236], [-0.418, 7.067, -12.677], [6.517, 3.145, -12.439], [4.314, 6.971, -12.476], [2.022, 3.115, -12.414], [-2.556, 5.826, -11.592], [4.457, 1.641, -11.362], [1.92, 5.788, -11.317], [7.968, 1.194, -11.118], [1.74, 0.671, -11.104], [4.508, 4.401, -10.232], [-1.277, 4.231, -10.033], [-0.128, 7.209, -9.944], [6.167, 1.752, -9.794], [3.245, 7.107, -9.766], [-3.52, 6.918, -9.718], [0.336, 1.991, -9.67], [1.574, 4.147, -9.656], [2.907, 2.107, -9.664], [6.158, 1.778, -7.911], [4.61, 4.44, -7.905], [3.054, 7.12, -7.875], [-3.11, 7.083, -7.88], [-1.521, 4.43, -7.859], [-0.022, 7.105, -7.836], [3.072, 1.787, -7.83], [0.04, 1.778, -7.826], [1.541, 4.447, -7.807], [6.154, 5.273, -7.298], [-1.543, 7.971, -7.271], [-0.03, 5.342, -7.254], [3.112, 5.318, -7.262], [1.497, 7.976, -7.264], [-1.524, 2.693, -7.263], [4.622, 2.707, -7.271], [4.604, 7.989, -7.225], [1.55, 2.679, -7.156], [-0.005, -0.001, -5.339], [7.692, 2.654, -5.352], [6.154, 5.326, -5.358], [-1.556, 7.995, -5.355], [1.541, 2.668, -5.297], [0.001, 5.328, -5.336], [1.536, 7.998, -5.355], [4.621, 2.66, -5.356], [3.079, 5.335, -5.348], [3.069, 7.106, -4.725], [6.155, 1.775, -4.727], [4.62, 4.443, -4.734], [-3.078, 7.094, -4.728], [-0.006, 1.775, -4.713], [-1.54, 4.441, -4.735], [-0.007, 7.104, -4.736], [3.084, 1.771, -4.719], [1.538, 4.456, -4.715], [3.077, 7.105, -2.831], [6.153, 1.776, -2.831], [4.615, 4.441, -2.831], [-3.077, 7.105, -2.831], [0.0, 1.776, -2.831], [-1.538, 4.441, -2.831], [0.0, 7.105, -2.831], [3.077, 1.776, -2.831], [1.538, 4.441, -2.831], [1.538, 6.217, -2.204], [4.615, 0.888, -2.204], [3.077, 3.553, -2.204], [4.615, 6.217, -2.204], [7.692, 0.888, -2.204], [6.153, 3.553, -2.204], [-1.538, 6.217, -2.204], [1.538, 0.888, -2.204], [0.0, 3.553, -2.204], [1.538, 6.217, -0.317], [4.615, 0.888, -0.317], [3.077, 3.553, -0.317], [4.615, 6.217, -0.317], [7.692, 0.888, -0.317], [6.153, 3.553, -0.317], [-1.538, 6.217, -0.317], [1.538, 0.888, -0.317], [0.0, 3.553, -0.317], [0.0, 0.0, 0.314], [7.692, 2.664, 0.314], [6.153, 5.329, 0.314], [-1.538, 7.993, 0.314], [1.538, 2.664, 0.314], [0.0, 5.329, 0.314], [1.538, 7.993, 0.314], [4.615, 2.664, 0.314], [3.077, 5.329, 0.314], [0.0, 0.0, 2.206], [7.692, 2.664, 2.206], [6.153, 5.329, 2.206], [-1.538, 7.993, 2.206], [1.538, 2.664, 2.206], [0.0, 5.329, 2.206], [1.538, 7.993, 2.206], [4.615, 2.664, 2.206], [3.077, 5.329, 2.206], [1.538, 6.217, 2.831], [4.615, 0.888, 2.831], [3.077, 3.553, 2.831], [4.615, 6.217, 2.831], [7.692, 0.888, 2.831], [6.153, 3.553, 2.831], [-1.538, 6.217, 2.831], [1.538, 0.888, 2.831], [0.0, 3.553, 2.831], [1.534, 6.221, 4.715], [4.618, 0.887, 4.734], [3.072, 3.553, 4.723], [4.616, 6.217, 4.714], [7.687, 0.892, 4.715], [6.161, 3.551, 4.728], [-1.532, 6.214, 4.728], [1.538, 0.893, 4.723], [-0.003, 3.555, 4.713], [3.072, 7.109, 5.327], [6.156, 1.777, 5.366], [4.618, 4.436, 5.336], [-3.071, 7.106, 5.336], [-0.01, 1.785, 5.337], [-1.529, 4.437, 5.366], [0.002, 7.103, 5.366], [3.079, 1.776, 5.357], [1.526, 4.447, 5.338], [3.074, 7.108, 7.2], [4.622, 4.436, 7.218], [-3.068, 7.105, 7.217], [1.516, 4.453, 7.221], [-0.02, 1.791, 7.22], [3.079, 1.776, 7.259], [-1.524, 4.432, 7.275], [0.004, 7.104, 7.277], [6.156, 1.776, 7.277], [0.0, 0.008, 7.794], [3.071, 5.326, 7.796], [1.52, 2.677, 7.829], [-3.071, 5.327, 7.843], [4.623, 2.675, 7.889], [-1.542, 7.983, 7.889], [1.554, 7.986, 7.89], [7.684, 2.661, 7.936], [-0.001, 5.339, 7.936], [0.003, 0.021, 9.649], [3.061, 5.319, 9.651], [1.498, 2.688, 9.693], [-3.065, 5.324, 9.72], [1.582, 7.969, 9.8], [4.619, 2.686, 9.818], [-1.553, 7.982, 9.819], [7.666, 2.652, 9.908], [-0.002, 5.358, 9.907], [3.046, 1.797, 10.324], [3.166, 7.055, 10.35], [-3.146, 7.097, 10.366], [4.589, 4.508, 10.37], [0.024, 1.747, 10.398], [1.575, 4.437, 10.396], [-1.567, 4.458, 10.517], [6.098, 1.716, 10.544], [0.026, 7.186, 10.544], [4.666, 6.196, 12.157], [2.379, 2.19, 12.486], [5.052, 0.64, 12.607], [0.406, 0.912, 12.644], [2.498, 4.536, 12.637], [-2.225, 4.831, 12.802], [0.045, 3.528, 13.353], [-1.951, 7.367, 13.442], [4.947, 3.331, 13.458], [2.619, 7.374, 13.407], [7.222, 1.988, 14.421], [0.347, 6.074, 14.406], [2.783, 1.934, 14.73], [5.039, 5.962, 14.741], [5.018, 0.648, 15.403], [0.329, 0.706, 15.379], [2.622, 4.675, 15.365], [-1.937, 4.656, 15.446], [4.939, 3.327, 16.304], [2.685, 7.321, 16.147], [0.349, 3.343, 16.239], [-1.965, 7.361, 16.281], [0.333, 6.004, 17.111], [2.643, 2.014, 17.326], [4.975, 5.993, 17.235], [7.26, 2.017, 17.133], [2.646, 4.673, 18.042], [4.94, 0.686, 18.13], [-1.966, 4.667, 18.118], [0.338, 0.689, 18.07], [-1.95, 7.325, 18.993], [0.317, 3.341, 18.977], [2.622, 7.352, 18.782], [4.967, 3.327, 19.042], [0.335, 6.011, 19.829], [2.664, 1.972, 19.942], [4.958, 6.034, 19.776], [7.228, 1.989, 19.876], [0.33, 0.706, 20.765], [-1.973, 4.652, 20.819], [4.941, 0.664, 20.93], [2.637, 4.634, 20.693]]}, "structure_relaxed_in_r2scan": {"lattice_angstrom": [[9.23, 0.0, 0.0], [-4.615, 7.993, 0.0], [-3.911, -1.122, 34.955]], "species": ["Pd", "Pd", "Pd", "Pd", "Mg", "Mg", "Mg", "Mg", "Pd", "Pd", "Pd", "Pd", "Pd", "Mg", "Mg", "Mg", "Si", "Si", "Si", "Si", "Si", "Si", "C", "C", "C", "C", "C", "C", "C", "C", "C", "Si", "Si", "Si", "Si", "Si", "Si", "Si", "Si", "Si", "C", "C", "C", "C", "C", "C", "C", "C", "C", "Si", "Si", "Si", "Si", "Si", "Si", "Si", "Si", "Si", "C", "C", "C", "C", "C", "C", "C", "C", "C", "Si", "Si", "Si", "Si", "Si", "Si", "Si", "Si", "Si", "C", "C", "C", "C", "C", "C", "C", "C", "C", "Si", "Si", "Si", "Si", "Si", "Si", "Si", "Si", "Si", "C", "C", "C", "C", "C", "C", "C", "C", "C", "Si", "Si", "Si", "Si", "Si", "Si", "Si", "Si", "Si", "C", "C", "C", "C", "C", "C", "C", "C", "C", "Si", "Si", "Si", "Si", "Si", "Si", "Si", "Si", "Si", "C", "C", "C", "C", "C", "C", "C", "C", "C", "Si", "Si", "Si", "Si", "Si", "Si", "Si", "Si", "Si", "C", "C", "C", "C", "C", "C", "C", "C", "C", "Si", "Si", "Si", "Si", "Si", "Si", "Si", "Si", "Si", "Pd", "Si", "Pd", "Pd", "Pd", "Pd", "Mg", "Mg", "Mg", "Mg", "Pd", "Pd", "Pd", "Pd", "Mg", "Mg", "Mg", "Mg", "Pd", "Pd", "Pd", "Pd", "Mg", "Mg", "Mg", "Mg", "Pd", "Pd", "Pd", "Pd", "Mg", "Mg", "Mg", "Mg", "Pd", "Pd", "Pd", "Pd", "Mg", "Mg", "Mg", "Mg"], "cartesian_positions_angstrom": [[1.988, 0.36, -13.678], [6.475, 0.332, -13.322], [4.291, 4.4, -13.281], [-0.346, 4.44, -13.198], [-0.438, 7.09, -12.667], [6.516, 3.161, -12.396], [4.327, 6.966, -12.457], [2.04, 3.123, -12.408], [-2.537, 5.818, -11.601], [4.478, 1.613, -11.366], [1.895, 5.815, -11.311], [7.921, 1.145, -11.104], [1.736, 0.657, -11.101], [4.495, 4.412, -10.235], [-1.256, 4.238, -10.021], [-0.146, 7.228, -9.922], [6.166, 1.808, -9.766], [3.256, 7.071, -9.74], [-3.498, 6.911, -9.706], [0.318, 1.976, -9.68], [1.57, 4.162, -9.649], [2.906, 2.085, -9.665], [6.158, 1.774, -7.906], [4.61, 4.438, -7.912], [3.061, 7.118, -7.873], [-3.107, 7.079, -7.882], [-1.52, 4.433, -7.862], [-0.018, 7.103, -7.831], [3.072, 1.788, -7.834], [0.046, 1.779, -7.835], [1.542, 4.442, -7.806], [6.156, 5.273, -7.29], [-1.538, 7.972, -7.266], [-0.029, 5.342, -7.248], [3.111, 5.317, -7.254], [1.5, 7.974, -7.257], [-1.518, 2.695, -7.26], [4.619, 2.703, -7.263], [4.611, 7.99, -7.221], [1.551, 2.677, -7.149], [-0.003, -0.001, -5.339], [7.693, 2.655, -5.354], [6.153, 5.324, -5.361], [-1.554, 7.995, -5.357], [1.541, 2.666, -5.296], [0.003, 5.327, -5.336], [1.538, 7.997, -5.353], [4.62, 2.661, -5.356], [3.081, 5.334, -5.348], [3.071, 7.105, -4.722], [6.156, 1.774, -4.726], [4.621, 4.442, -4.728], [-3.077, 7.095, -4.726], [-0.007, 1.774, -4.711], [-1.538, 4.441, -4.731], [-0.006, 7.104, -4.731], [3.085, 1.77, -4.716], [1.539, 4.455, -4.713], [3.077, 7.105, -2.831], [6.153, 1.776, -2.831], [4.615, 4.441, -2.831], [-3.077, 7.105, -2.831], [0.0, 1.776, -2.831], [-1.538, 4.441, -2.831], [0.0, 7.105, -2.831], [3.077, 1.776, -2.831], [1.538, 4.441, -2.831], [1.538, 6.217, -2.204], [4.615, 0.888, -2.204], [3.077, 3.553, -2.204], [4.615, 6.217, -2.204], [7.692, 0.888, -2.204], [6.153, 3.553, -2.204], [-1.538, 6.217, -2.204], [1.538, 0.888, -2.204], [0.0, 3.553, -2.204], [1.538, 6.217, -0.317], [4.615, 0.888, -0.317], [3.077, 3.553, -0.317], [4.615, 6.217, -0.317], [7.692, 0.888, -0.317], [6.153, 3.553, -0.317], [-1.538, 6.217, -0.317], [1.538, 0.888, -0.317], [0.0, 3.553, -0.317], [0.0, 0.0, 0.314], [7.692, 2.664, 0.314], [6.153, 5.329, 0.314], [-1.538, 7.993, 0.314], [1.538, 2.664, 0.314], [0.0, 5.329, 0.314], [1.538, 7.993, 0.314], [4.615, 2.664, 0.314], [3.077, 5.329, 0.314], [0.0, 0.0, 2.206], [7.692, 2.664, 2.206], [6.153, 5.329, 2.206], [-1.538, 7.993, 2.206], [1.538, 2.664, 2.206], [0.0, 5.329, 2.206], [1.538, 7.993, 2.206], [4.615, 2.664, 2.206], [3.077, 5.329, 2.206], [1.538, 6.217, 2.831], [4.615, 0.888, 2.831], [3.077, 3.553, 2.831], [4.615, 6.217, 2.831], [7.692, 0.888, 2.831], [6.153, 3.553, 2.831], [-1.538, 6.217, 2.831], [1.538, 0.888, 2.831], [0.0, 3.553, 2.831], [1.531, 6.222, 4.718], [4.616, 0.889, 4.736], [3.071, 3.555, 4.727], [4.615, 6.218, 4.719], [7.684, 0.893, 4.718], [6.157, 3.552, 4.732], [-1.535, 6.215, 4.732], [1.534, 0.893, 4.727], [-0.006, 3.557, 4.716], [3.07, 7.11, 5.327], [6.154, 1.778, 5.366], [4.616, 4.439, 5.339], [-3.073, 7.107, 5.339], [-0.014, 1.787, 5.338], [-1.534, 4.439, 5.367], [-0.001, 7.106, 5.366], [3.076, 1.778, 5.354], [1.523, 4.449, 5.338], [3.07, 7.111, 7.203], [4.615, 4.439, 7.224], [-3.073, 7.108, 7.224], [1.51, 4.456, 7.224], [-0.026, 1.795, 7.223], [3.07, 1.782, 7.258], [-1.533, 4.439, 7.286], [-0.001, 7.109, 7.28], [6.15, 1.778, 7.28], [-0.005, 0.013, 7.8], [3.064, 5.331, 7.801], [1.511, 2.682, 7.835], [-3.083, 5.334, 7.851], [4.613, 2.676, 7.89], [-1.547, 7.992, 7.891], [1.55, 7.988, 7.895], [7.677, 2.665, 7.942], [-0.006, 5.344, 7.942], [-0.004, 0.028, 9.659], [3.052, 5.326, 9.662], [1.488, 2.695, 9.698], [-3.084, 5.336, 9.742], [1.577, 7.974, 9.809], [4.604, 2.683, 9.819], [-1.556, 7.997, 9.818], [7.657, 2.661, 9.921], [-0.013, 5.364, 9.92], [3.026, 1.808, 10.332], [3.154, 7.067, 10.372], [-3.141, 7.121, 10.363], [4.571, 4.494, 10.36], [0.013, 1.754, 10.402], [1.564, 4.443, 10.398], [-1.582, 4.468, 10.53], [6.09, 1.724, 10.543], [0.018, 7.189, 10.545], [4.7, 6.171, 12.145], [2.355, 2.192, 12.493], [5.093, 0.615, 12.611], [0.397, 0.896, 12.628], [2.509, 4.536, 12.616], [-2.226, 4.846, 12.816], [0.05, 3.532, 13.321], [-1.918, 7.388, 13.418], [4.958, 3.3, 13.433], [2.634, 7.362, 13.383], [7.239, 1.996, 14.384], [0.349, 6.07, 14.383], [2.799, 1.946, 14.723], [5.05, 5.97, 14.711], [5.038, 0.65, 15.378], [0.336, 0.717, 15.353], [2.626, 4.683, 15.332], [-1.913, 4.655, 15.434], [4.957, 3.344, 16.284], [2.704, 7.325, 16.124], [0.374, 3.346, 16.212], [-1.961, 7.364, 16.254], [0.344, 6.009, 17.079], [2.659, 2.018, 17.318], [4.989, 5.999, 17.202], [7.273, 2.015, 17.095], [2.643, 4.679, 17.999], [4.948, 0.68, 18.1], [-1.954, 4.654, 18.106], [0.346, 0.708, 18.034], [-1.941, 7.303, 18.96], [0.336, 3.323, 18.952], [2.643, 7.339, 18.747], [4.98, 3.311, 19.02], [0.356, 5.983, 19.795], [2.702, 1.919, 19.928], [4.971, 5.999, 19.728], [7.252, 1.954, 19.846], [0.357, 0.661, 20.733], [-1.956, 4.608, 20.789], [4.955, 0.627, 20.912], [2.654, 4.587, 20.649]]}}], "notes_on_the_results": {"notes": ["the search could add or remove atoms at the chemical potentials given, as if from a reservoir, and the interface energy includes what that gained; had the two crystals been their only source, with pure elements left over, the same cells would give 2.36 J/m², or less if those elements reacted in turn"]}, "run_times": ["structure search with the learned potential PET-MAD, 3 runs (158 to 208 atoms): 487 to 807 s each on 16 vCPUs (Intel Xeon).", "r²SCAN relaxation in our DFT code, 2 runs (188 to 208 atoms): 200 to 205 s each on 16 vCPUs (AMD EPYC).", "r²SCAN single point in our DFT code (188 atoms): 1,210 s on 16 vCPUs (AMD EPYC).", "r²SCAN single point in our DFT code (208 atoms): 266 s on 16 vCPUs (AMD EPYC)."]}